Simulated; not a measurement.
{"formula": "Bi6WO12", "space_group": "R-3", "property": "point defect", "of": {"defect": "Sn on Bi's site"}, "method": {"name": "r²SCAN+rVV10 supercell at one k-point, searched from several starting structures in PBEsol, relaxed in VASP, given its energies by single points in our DFT code, corrected for its size, and set against HSE06's band edges", "program": "VASP 6.6.1 for the supercells' structures, with our DFT code for their energies, our DFT code for the band edges and the permittivity, and pydefect 0.10.1 for the correction", "known_error": "Twenty donors' levels were 0.15 eV from measured ones on average, but the seven deeper than 0.1 eV were 0.4 off and the worst 1.4; formation energies were 0.5 eV off for Schottky and Frenkel pairs, nearly all in halides, and a like calculation of neutral oxygen vacancies was 0.8 eV off. All those tests but the oxygen vacancies' had VASP's energies for the supercells, and not our DFT code's. The cells weren't relaxed again in our DFT code, which would usually change the energies only slightly."}, "notes": ["Charges from +1 to −1 were calculated, in a supercell of 76 atoms whose images lie 10.4 Å apart. There, at one mean-value k-point, away from Γ, VASP relaxed nine defect structures with PBEsol, and then, with r²SCAN+rVV10, the best at each charge that the defect held. A relaxation stops, often at its first step in the second functional, once it is predicted to gain under 4 meV more in the first or 8 meV in the second, and that gain is counted. One that runs out of steps may have up to 50 meV left. The size correction (after Kumagai and Oba) uses a static permittivity of 37 to 82 by axis.", "Only the nearest neighbours are listed, so longer bonds may be left out. In such a compound of Bi and W, HSE06's gap may be too wide as well as too narrow, and the levels' depths err with it. The edges' error also passes into the formation energies of charged states, and of those with a shallow or localised carrier.", "The remaining notes are on the crystal's structure and ground state.", "Without spin–orbit coupling, a wide gap in r²SCAN+rVV10 of an oxide of Bi is typically within about 10% of the measured edge of absorption.", "With spin–orbit coupling a gap in r²SCAN+rVV10 is usually too narrow, so it needn't be nearer the real one than the gap without."], "caution": "Some of these results are doubtful; see the notes after them.", "values": {"host_band_gap_eV": 3.33, "stable_charges": [1, -1], "transition_levels": [{"charges": "+1/-1", "above_valence_band_eV": 2.11, "below_conduction_band_eV": 1.21}], "formation_energy_with_fermi_level_at_valence_band_top_eV": {"+1": -0.59, "-1": 3.63}, "formation_energy_with_fermi_level_in_mid_gap_eV": 1.07, "growth_for_these_energies": {"favours_the_defect": "most", "chemical_potentials_from_elements_at_0_K_eV": {"Sn": -1.55, "Bi": 0.0}, "in_equilibrium_with": ["the phases into which the crystal would decompose, in its place", "elemental Bi", "solid Bi₂O₃ from the Materials Project", "solid Bi₂Sn₂O₇ from OQMD"]}}, "structure": {"cell": {"a": 10.357, "c": 9.315}, "sites": [["Bi", "18f", 0.0474, 0.2407, 0.6582], ["W", "3a", 0, 0, 0], ["O", "18f", 0.0423, 0.1704, 0.8835], ["O", "18f", 0.0398, 0.2012, 0.3869]], "relaxed_in": "r²SCAN+rVV10", "starting_structure": "a calculated one from the Alexandria database"}, "ground_state": {"method": "r²SCAN+rVV10", "program": "our DFT code", "energy_above_hull_meV_per_atom": 16, "magnetic_order": "none"}, "notes_on_the_results": {"notes": ["Aligned by the mean electrostatic potential, HSE06's valence-band top lies 0.45 eV below r²SCAN+rVV10's, and its conduction-band bottom 0.33 eV above r²SCAN+rVV10's, whose gap is 2.54 eV with the supercell's settings. These values leave out spin–orbit coupling, which narrows the ground state's gap by 0.53 eV. Unless it is said below, a deep level stays put while those edges move, so its depth changes by that edge's shift.", "The formation energies and levels are from single points in our DFT code with r²SCAN+rVV10, at the same k-point, on the structures that VASP relaxed: the perfect cell's and the defect's at charges of +1, 0 and −1, and also as the trapped electron distorts it. The elements' energies are our DFT code's too, as the chemical potentials are. The structures, the spins and the orbitals that decide which states count are VASP's. So are r²SCAN's own gap and band edges above.", "The level (+1/−1) takes more than one electron at once (negative U), and there the charge 0 lies 0.32 eV higher with its electron self-trapped (and its self-interaction taken out).", "At a charge of −1, it has 4 O at 2.15 to 2.69 Å, where Bi had 4 O at 2.16 to 2.56 Å. At a charge of +1, it has 6 O at 2.05 to 2.42 Å, where Bi had 4 O at 2.16 to 2.56 Å, and 2 O atoms have moved 0.8 Å towards the defect's site.", "These energies put the crystal 16 meV per atom above its competing phases of other formulas, which is within the functional's error, so it is taken as level with them, which narrows the chemical potentials' range or fixes them.", "These further numbers aren't settled. The distortion that traps the electron costs 1.46 eV, so that its light would peak at 0.97 eV.", "With the Fermi level at the valence-band top, the formation energy is 1.83 eV at a charge of 0. By these runs that charge is never stable.", "O₂ is taken as no richer than at 1000 K and 1 bar, and all else is at 0 K. With the Fermi level less than 0.59 eV above the valence-band top its energy is below zero, so it would form until it had pushed the Fermi level back."]}, "run_times": {"this_property": ["Our DFT code, r²SCAN single point, 2 runs (19 atoms): 6 s (54 k-points) and 16 s (162 k-points) on 4 vCPUs (Intel Xeon 6975P-C).", "Our DFT code, r²SCAN single point with band energies, 3 runs (19 atoms): from 12 s (54 k-points, bands at 40 k-points) to 15 s (54 k-points, bands at 47 k-points) on 4 vCPUs, summing to 39 s.", "Our DFT code, HSE06 single point with band energies (19 atoms, 54 k-points, bands at 3 k-points): 2.0 min on 16 vCPUs (AMD EPYC).", "Our DFT code, r²SCAN DFPT Γ-point phonons, permittivity and Born charges with their ground state (19 atoms, 4×4×4 k-mesh, further k-points of its own for the field's response): 67 s on 16 vCPUs (AMD EPYC).", "pydefect, finite-size charge corrections, 15 runs: 3 to 5 s each on 4 vCPUs, summing to 49 s.", "Our DFT code, r²SCAN+rVV10 single point, 5 runs (76 atoms, 1 k-point): from 54 s to 1.7 min (spin-polarised) on 4 vCPUs (Intel Xeon), summing to 6.1 min.", "Our DFT code, r²SCAN+rVV10 single point with band energies, 2 runs (19 atoms, 80 k-points): 26 s (bands at 4 k-points) and 39 s (bands at 14 k-points) on 4 vCPUs (Intel Xeon).", "Its runs, timed or not, include those on the perfect crystal, and any on an element, but not those behind its hull of competing phases."]}}